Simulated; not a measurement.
{"formula": "FeCu3Al6", "space_group": "P3m1", "property": "relaxed structure and formation energy", "method": {"name": "r²SCAN", "program": "dft", "known_error": "On magnetic metals in our tests, it missed measured formation enthalpies by 0.08 eV per atom and volumes by 2% on average. Its competing phases and elements may have used any of our builds. Put on one zero, their energies agreed within 0.13 meV per atom in nine of ten, but about one magnetic run in fifty ended in another state."}, "notes": ["A learned potential took the relaxation's first steps, and DFT finished it. No distortion of lower symmetry was looked for, except any that an order of spins or orbitals brings, so the crystal may be unstable against one.", "The hull is built from a list of measured and predicted phases of these elements, in the same method. Most of those were relaxed by a learned potential and then loosely by DFT, which in a few left the potential's cell as it was.", "In our tests the cohesive energies of 22 transition metals missed by 0.4 eV per atom on average, and a compound carries its elements' errors in proportion.", "The states at the Fermi level are averaged over about 0.1 eV.", "A label such as Cu1 counts that element's sites, in the structure's order.", "The formation energy is relative to ferromagnetic bcc Fe, fcc Cu and fcc Al.", "Our list of phases has no other structure of this formula, so none was compared.", "r²SCAN puts the magnetic metals Cr, Fe and Co too low in energy beside many of their compounds, so one that has been made can seem unstable, most of all where that element is among its competing phases. In our tests, the formation energies of CoSb, Co₂P, Zr₂Co, HfCo₂, FeGe, FeSi and Cr₃Si lay about 0.1 to 0.2 eV per atom above measured ones, but those of Pt's alloys with Cr or Fe (CrPt₃, FePt, FePt₃ and Fe₃Pt) lay about as far below.", "r²SCAN can give a metal moments that are too large, or that the real one lacks, and can choose the wrong order."], "values": {"formation_energy_eV_per_atom": -0.225, "energy_above_hull_meV_per_atom": 19, "cohesive_energy_eV_per_atom": 4.02, "band_gap_eV": 0.0, "states_at_fermi_level_per_eV_per_atom": 0.25, "unenhanced_sommerfeld_coefficient_mJ_per_K2_per_mol_of_atoms": 0.59, "density_g_per_cm3": 4.72, "volume_Å3_per_atom": 14.36, "magnetic_order": "antiferromagnetic", "kind_of_order_is_decided_in_this_method": true, "net_moment_μB_per_formula_unit": 0.0, "dimensions_of_bonding": 3, "is_polar": true, "nearest_neighbours_Å": {"Fe–Al": 2.4, "Cu–Al": 2.44}, "neighbours": {"Fe": "8 Al at 2.40 to 2.56 Å and 3 Cu at 2.79 Å", "Cu1 and Cu3": "8 Al at 2.46 to 2.61 Å and 3 Cu at 2.78 Å", "Cu2": "8 Al at 2.44 to 2.57 Å and 3 Fe at 2.79 Å", "Al1 and Al2": "1 Fe at 2.41 to 2.42 Å, 4 Cu at 2.52 to 2.61 Å and 6 Al at 2.75 to 3.06 Å", "Al3": "5 Cu (1 at 2.44, 1 at 2.49 and 3 at 2.57 Å) and 6 Al (3 at 2.80 and 3 at 2.96 Å)", "Al4": "2 Cu at 2.48 and 2.54 Å, 3 Fe at 2.56 Å and 6 Al (3 at 2.75 and 3 at 2.77 Å)", "Al5": "3 Fe at 2.40 Å, 3 Cu at 2.57 Å and 6 Al (3 at 2.77 and 3 at 3.06 Å)", "Al6": "6 Cu (3 at 2.46 and 3 at 2.48 Å) and 6 Al (3 at 2.96 and 3 at 2.98 Å)"}, "lowest_mixture_of_other_formulas": [{"formula": "FeCu2Al4", "space_group": "R-3m", "share_of_atoms": 0.7, "formation_energy_eV_per_atom": -0.259, "structure_is_by_analogy": true}, {"formula": "CuAl2", "space_group": "Fm-3m", "share_of_atoms": 0.3, "formation_energy_eV_per_atom": -0.211, "structure_is_from": "the Materials Project"}], "energy_above_that_mixture_meV_per_atom": 19}, "structure": {"cell": {"a": 4.082, "c": 9.948}, "sites": [["Fe", "1a", 0, 0, 0], ["Cu", "1a", 0, 0, 0.4963], ["Cu", "1b", "1/3", "2/3", 0.1493], ["Cu", "1b", "1/3", "2/3", 0.6449], ["Al", "1a", 0, 0, 0.2431], ["Al", "1a", 0, 0, 0.7578], ["Al", "1b", "1/3", "2/3", 0.3942], ["Al", "1b", "1/3", "2/3", 0.9002], ["Al", "1c", "2/3", "1/3", 0.0474], ["Al", "1c", "2/3", "1/3", 0.5745]], "relaxed_in": "r²SCAN", "before_relaxation": {"source": "a calculated one, made by putting other elements into a structure from the Materials Project or the Crystallography Open Database and relaxing it with the learned potential PET-OMat", "space_group": "P3m1", "cell": {"a": 4.11, "c": 9.988}, "sites": [["Fe", "1a", 0, 0, 0], ["Cu", "1a", 0, 0, 0.4951], ["Cu", "1b", "1/3", "2/3", 0.1475], ["Cu", "1b", "1/3", "2/3", 0.6454], ["Al", "1a", 0, 0, 0.2418], ["Al", "1a", 0, 0, 0.7594], ["Al", "1b", "1/3", "2/3", 0.3934], ["Al", "1b", "1/3", "2/3", 0.899], ["Al", "1c", "2/3", "1/3", 0.0406], ["Al", "1c", "2/3", "1/3", 0.576]]}}, "notes_on_the_results": {"notes": ["The relaxed crystal is itself among the listed phases, one built by analogy with a form of CoCu₃Al₆.", "Its electrons could fill whole bands, but these overlap the next by at least 1.71 eV."]}, "run_times": {"relaxation_and_ground_state": ["The learned potential PET-OMat, first guess at the structure, which DFT may not use (10 atoms): 10 s on 4 vCPUs (AMD EPYC).", "r²SCAN single point, 4 runs (10 atoms): from 7 s (72 k-points, spin-polarised) to 25 s (576 k-points, spin-polarised) on 4 vCPUs, summing to 60 s.", "r²SCAN relaxation, 3 runs (10 atoms, 243 k-points, spin-polarised): from 27 s (7 steps) to 31 s (6 steps) on 4 vCPUs, summing to 86 s.", "r²SCAN relaxation (10 atoms, 243 k-points, spin-polarised, 7 steps): 12 s on 16 vCPUs (AMD EPYC).", "r²SCAN relaxation (10 atoms, 576 k-points, spin-polarised, 5 steps): 4 s on one H100 GPU.", "r²SCAN single point, 4 runs (10 atoms, light settings): from 10 s (400 k-points) to 23 s (400 k-points, spin-polarised) on 4 vCPUs (AMD EPYC), summing to 72 s.", "r²SCAN single point, 4 runs (20 atoms): from 10 s (200 k-points, light settings) to 50 s (288 k-points, spin-polarised) on 16 vCPUs (AMD EPYC), summing to 1.8 min.", "r²SCAN relaxation (20 atoms, 120 k-points, spin-polarised, 7 steps): 39 s on 16 vCPUs (AMD EPYC).", "r²SCAN single point with band energies (20 atoms, 288 k-points, bands at 234 k-points, spin-polarised): 76 s on 16 vCPUs (AMD EPYC).", "Together these used 77 vCPU-minutes and 4 s of an H100."]}}